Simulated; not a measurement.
{"formula": "Y4SeS5", "space_group": "Immm", "property": "relaxed structure and formation energy", "method": {"name": "r²SCAN+rVV10", "program": "dft", "known_error": "On compounds with a large volume per atom in our tests, it missed measured formation enthalpies by 0.06 eV per atom and volumes by 1.7% on average. Its competing phases and elements may have used any of our builds. Put on one zero, their energies agreed within 0.13 meV per atom in nine of ten, but about one magnetic run in fifty ended in another state."}, "notes": ["A learned potential took the relaxation's first steps, and DFT finished it. No distortion of lower symmetry was looked for, except any that an order of spins or orbitals brings, so the crystal may be unstable against one.", "The hull is built from a list of measured and predicted phases of these elements, in the same method. Most of those were relaxed by a learned potential and then loosely by DFT, which in a few left the potential's cell as it was.", "In our tests the cohesive energies of 22 transition metals missed by 0.4 eV per atom on average, and a compound carries its elements' errors in proportion.", "A label such as Y1 counts that element's sites, in the structure's order.", "The formation energy is relative to hcp Y (ferromagnetic in r²SCAN+rVV10, unlike the real metal; the moments lower that metal by about 40 meV per Y atom), trigonal Se and orthorhombic S₈.", "Our list of phases has no other structure of this formula, so none was compared."], "caution": "Some of these results are doubtful; see the notes after them.", "values": {"formation_energy_eV_per_atom": -2.325, "energy_above_hull_meV_per_atom": 64, "cohesive_energy_eV_per_atom": 5.87, "band_gap_eV": 0.72, "gap_is_direct": false, "least_direct_gap_eV": 0.73, "density_g_per_cm3": 4.03, "volume_Å3_per_atom": 24.53, "magnetic_order": "none", "dimensions_of_bonding": 3, "is_polar": false, "nearest_neighbours_Å": {"Y–S": 2.68, "Y–Se": 2.82}, "neighbours": {"Y1": "4 S (2 at 2.68 and 2 at 2.71 Å), 2 Se at 2.82 Å and 1 Y at 3.59 Å [YS₄Se₂ octahedron, angles 86 to 97°]", "Y2": "6 S (4 at 2.79 and 2 at 2.81 Å) and 1 Se at 3.39 Å", "Se": "6 Y (4 at 2.82 and 2 at 3.39 Å)", "S1": "4 Y at 2.71 Å", "S2": "4 Y (1 at 2.68, 2 at 2.79 and 1 at 2.81 Å)"}, "lowest_mixture_of_other_formulas": [{"formula": "Y2S3", "space_group": "Pnma", "share_of_atoms": 0.75, "formation_energy_eV_per_atom": -2.427, "structure_is_from": "the Materials Project"}, {"formula": "Y2Se2S", "space_group": "Cmcm", "share_of_atoms": 0.25, "formation_energy_eV_per_atom": -2.275, "structure_is_by_analogy": true}], "energy_above_that_mixture_meV_per_atom": 64}, "structure": {"cell": {"a": 4.047, "b": 7.531, "c": 16.096}, "sites": [["Y", "4g", 0, 0.2385, 0], ["Y", "4i", 0, 0, 0.2893], ["Se", "2c", 0.5, 0.5, 0], ["S", "2b", 0, 0.5, 0.5], ["S", "8l", 0, 0.2632, 0.1659]], "relaxed_in": "r²SCAN+rVV10", "before_relaxation": {"source": "a calculated one from the Alexandria database", "space_group": "C2/m", "cell": {"a": 17.251, "b": 4.004, "c": 8.134, "beta": 107.52}, "sites": [["Y", "4i", 0.1848, 0, 0.1317], ["Y", "4i", 0.4959, 0, 0.7307], ["Se", "2a", 0, 0, 0], ["S", "2c", 0, 0, 0.5], ["S", "4i", 0.3374, 0, 0.6676], ["S", "4i", 0.3392, 0, 0.1207]]}}, "notes_on_the_results": {"notes": ["The crystal's relaxation moved far from the starting structure.", "The crystal's relaxation began in space group C2/m with 10 atoms in the primitive cell, and ended within 0.03 Å of the higher symmetry of space group Immm.", "Through its 2 Se and 4 S, Y1 shares edges with 8 Y, and corners with 6 Y (Y–S/Se–Y 131 to 180°). Through its 1 Se and 6 S, Y2 shares edges with 10 Y, and corners with 3 Y.", "The Y₂S₃ in the mixture lies 10 meV per atom below a measured form, which is in space group P2_1/m (COD 4030479).", "No moments survive from a start with parallel spins.", "The band gap is indirect, from a point near k = (0, 0.23, 0.01) to the zone-boundary point k = (0, 0, 1). The least direct gap lies at Γ. Here k is in the reciprocal axes of the conventional cell.", "At its size, the gap in r²SCAN+rVV10 is typically 20 to 40% too narrow, by our tests, and can be under half the real one."]}, "run_times": {"relaxation_and_ground_state": ["The learned potential PET-MAD, first guess at the structure, which DFT may not use (10 atoms): 16 s on 4 vCPUs (AMD EPYC).", "r²SCAN+rVV10 single point (10 atoms, 36 k-points, spin-polarised): 11 s on 4 vCPUs (AMD EPYC).", "r²SCAN+rVV10 single point (10 atoms, 192 k-points): 8 s on 16 vCPUs (AMD EPYC).", "r²SCAN+rVV10 relaxation, 3 runs (10 atoms): from 9 s (160 k-points, 2 steps) to 15 s (80 k-points, 10 steps) on 16 vCPUs (AMD EPYC), summing to 35 s.", "r²SCAN+rVV10 single point with band energies, 2 runs (10 atoms, 96 k-points): 9 s (bands at 32 k-points) and 11 s (bands at 179 k-points) on 16 vCPUs (AMD EPYC).", "r²SCAN+rVV10 single point with band energies (10 atoms, 96 k-points, bands at 11 k-points): 14 s on 4 vCPUs (AMD EPYC).", "Together these used 20 vCPU-minutes."]}}